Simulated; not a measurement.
{"formula": "C12H14N2O3", "space_group": "P-1", "property": "effective masses", "method": {"name": "r²SCAN+rVV10 without spin–orbit coupling or phonons, as the bare bands' conductivity masses, averaged over each edge's carriers at 300 K", "program": "The DFT code and BoltzTraP2 26.3.1"}, "notes": ["A carrier's mass is the harmonic mean over directions.", "The distance to the next band is the least at one k-point, among the states within 0.1 eV of the edge.", "A density-of-states mass gives the effective density of states at 300 K, and can lie under the conductivity mass where a band isn't parabolic.", "Coordinates of k are in the reciprocal axes of the conventional cell.", "The remaining notes are on the crystal's structure and ground state.", "In a crystal of molecules, the gap in r²SCAN+rVV10 was typically 35 to 45% narrower than by G₀W₀ in our tests."], "caution": "The crystal's structure or ground state is in some doubt; see the notes after the results.", "structure": {"cell": {"a": 5.312, "b": 10.093, "c": 10.085, "alpha": 81.42, "beta": 78.33, "gamma": 84.87}, "sites": [["C", "2i", 0.0228, 0.4035, 0.2657], ["C", "2i", 0.0406, 0.6476, 0.2324], ["C", "2i", 0.1301, 0.3462, 0.8601], ["C", "2i", 0.1201, 0.5173, 0.2937], ["C", "2i", 0.0982, 0.8885, 0.1706], ["C", "2i", 0.125, 0.7817, 0.4021], ["C", "2i", 0.153, 0.5852, 0.82], ["C", "2i", 0.2288, 0.4596, 0.884], ["C", "2i", 0.3081, 0.0038, 0.3216], ["C", "2i", 0.3064, 0.981, 0.1761], ["C", "2i", 0.337, 0.8694, 0.4103], ["C", "2i", 0.33, 0.4943, 0.3716], ["H", "2i", 0.0635, 0.1692, 0.5588], ["H", "2i", 0.0927, 0.0615, 0.7983], ["H", "2i", 0.0937, 0.3059, 0.3084], ["H", "2i", 0.137, 0.685, 0.465], ["H", "2i", 0.1174, 0.8665, 0.0662], ["H", "2i", 0.1254, 0.0563, 0.3623], ["H", "2i", 0.1953, 0.2501, 0.9088], ["H", "2i", 0.2748, 0.0763, 0.1128], ["H", "2i", 0.3253, 0.8816, 0.5174], ["H", "2i", 0.3655, 0.4514, 0.9514], ["H", "2i", 0.4505, 0.579, 0.366], ["H", "2i", 0.4623, 0.0683, 0.322], ["H", "2i", 0.5245, 0.8181, 0.3765], ["H", "2i", 0.4941, 0.9365, 0.1309], ["O", "2i", 0.1681, 0.8141, 0.7973], ["O", "2i", 0.3796, 0.386, 0.4359], ["O", "2i", 0.4226, 0.6916, 0.9159], ["N", "2i", 0.1258, 0.7618, 0.2604], ["N", "2i", 0.2542, 0.7037, 0.8456]], "relaxed_in": "r²SCAN+rVV10", "starting_structure": "a measured one from the Crystallography Open Database"}, "values": {"electron_mass_mₑ": 11, "electron_masses_by_direction_mₑ": {"at 12° from a": 5.8, "at 5° from the normal to the ac plane": 16, "at 12° from the normal to the ab plane": 26}, "electron_density_of_states_mass_mₑ": 9.7, "effective_density_of_conduction_states_at_300_K_per_cm3": 7.6e+20, "conduction_bottom_at": "near k = (0.37, 0.01, −0.12)", "distance_to_the_next_conduction_band_eV": 0.0, "hole_mass_mₑ": 12, "hole_masses_by_direction_mₑ": {"at 17° from c": 6.7, "at 29° from the normal to the bc plane": 14, "at 17° from [1−10]": 26}, "hole_density_of_states_mass_mₑ": 12, "effective_density_of_valence_states_at_300_K_per_cm3": 1.1e+21, "valence_top_at": "zone-boundary point k = (0.5, 0, 0.5)", "distance_to_the_next_valence_band_eV": 0.05}, "ground_state": {"method": "r²SCAN+rVV10", "program": "dft", "energy_above_hull_meV_per_atom": 289, "magnetic_order": "none"}, "notes_on_the_results": {"notes": ["The remaining notes are on the crystal's structure and ground state.", "Its volume ends 9% smaller and its cell's a ends 7% shorter than in the measured structure from which it began. The calculation leaves out thermal and zero-point expansion."], "on_the_method": {"known_error": "We have no test on crystals of molecules or on bands as narrow as its electrons' and holes', whose masses depend strongly on the functional, and whose real carriers often hop as small polarons."}}, "run_times": {"this_property": ["r²SCAN+rVV10 single point with band energies, 6 runs (62 atoms, 20 k-points): from 6 s (bands at 1 k-point) to 1.7 min (bands at 320 k-points) on 16 vCPUs, summing to 4.1 min.", "BoltzTraP2, band interpolation and Boltzmann transport (62 atoms, 6 bands, 441 irreducible k-points): 7 s on 4 vCPUs (AMD EPYC).", "Together these used 66 vCPU-minutes."]}}